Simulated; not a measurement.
{"formula": "YNiAl", "space_group": "P-62m", "property": "cell", "units": {"volume": "Å³ per atom", "a": "Å", "c": "Å"}, "notes": ["A calculated cell leaves out zero-point and thermal expansion, unless its method names them.", "The starting structure is a calculated one from the Materials Project, with 9 atoms in the primitive cell.", "A method without structure_from relaxed the crystal itself. Its time sums all of its runs on this crystal, with any search of magnetic orders. A method with structure_from starts from that ground state, whose runs its time leaves out, and so does one with relaxed_again_from, which then relaxes the crystal by its own method. Runs on elements and free atoms, which many crystals share, are mostly left out too. Machines differ, so like runs' times can differ severalfold. K-points are counted before symmetry."], "calculated": {"learned potentials": [{"method": "MACE-MPA-0 (a learned potential that was trained on PBE), at its own relaxed structure and not DFT's", "program": "UPET 0.3.1; MACE 0.3.16; ASE 3.30", "calculation": "a look by learned potentials", "values": {"volume": 18.35}, "vCPU_hours": 0.64, "longest_run": "The learned potentials MACE-MPA-0, PET-MAD, PET-OMat and PET-OMATPES, relaxation in each (24 atoms): 45 s on 4 vCPUs (AMD EPYC)", "time_is_shared_with": ["PET-OMATPES", "PET-OMat"]}, {"method": "PET-OMat (a learned potential that was trained on PBE), at its own relaxed structure and not DFT's", "program": "UPET 0.3.1; MACE 0.3.16; ASE 3.30", "calculation": "a look by learned potentials", "values": {"volume": 18.15}, "vCPU_hours": 0.64, "longest_run": "The learned potentials MACE-MPA-0, PET-MAD, PET-OMat and PET-OMATPES, relaxation in each (24 atoms): 45 s on 4 vCPUs (AMD EPYC)", "time_is_shared_with": ["PET-OMATPES", "MACE-MPA-0"]}, {"method": "PET-OMATPES (a learned potential that was trained on r²SCAN), at its own relaxed structure and not DFT's", "program": "UPET 0.3.1; MACE 0.3.16; ASE 3.30", "calculation": "a look by learned potentials", "values": {"volume": 18.03}, "vCPU_hours": 0.64, "longest_run": "The learned potentials MACE-MPA-0, PET-MAD, PET-OMat and PET-OMATPES, relaxation in each (24 atoms): 45 s on 4 vCPUs (AMD EPYC)", "time_is_shared_with": ["PET-OMat", "MACE-MPA-0"]}], "the local density approximation": [{"method": "LDA", "program": "our DFT code", "values": {"volume": 17.06, "a": 6.878, "c": 3.748}, "vCPU_hours": 0.26, "longest_run": "Our DFT code, LDA single point (18 atoms, 5×5×5 k-mesh, spin-polarised, light settings): 23 s on 4 vCPUs (AMD EPYC)"}], "GGAs": [{"method": "BLYP", "program": "our DFT code", "values": {"volume": 18.95, "a": 7.142, "c": 3.861}, "vCPU_hours": 0.28, "longest_run": "Our DFT code, BLYP single point (18 atoms, 5×5×5 k-mesh, spin-polarised, light settings): 23 s on 4 vCPUs (AMD EPYC)"}, {"method": "PBE", "program": "VASP 6.6.1", "values": {"volume": 18.28, "a": 6.955, "c": 3.929}}, {"method": "PBE", "program": "our DFT code", "values": {"volume": 18.3, "a": 7.04, "c": 3.837}, "vCPU_hours": 0.28, "longest_run": "Our DFT code, PBE single point (18 atoms, 5×5×5 k-mesh, spin-polarised, light settings): 25 s on 4 vCPUs (AMD EPYC)"}, {"method": "PBEsol", "program": "our DFT code", "values": {"volume": 17.62, "a": 6.951, "c": 3.79}, "vCPU_hours": 0.38, "longest_run": "Our DFT code, PBEsol single point (18 atoms, 180 k-points, spin-polarised, light settings): 44 s on 16 vCPUs (Intel Xeon)"}, {"method": "PBEsol", "program": "VASP 6.6.1", "values": {"volume": 17.62, "a": 6.872, "c": 3.877}}, {"method": "revPBE", "program": "our DFT code", "values": {"volume": 18.67, "a": 7.087, "c": 3.863}, "vCPU_hours": 0.33, "longest_run": "Our DFT code, revPBE single point (18 atoms, 5×5×5 k-mesh, spin-polarised, light settings): 26 s on 4 vCPUs (AMD EPYC)"}, {"method": "RPBE", "program": "our DFT code", "values": {"volume": 18.8, "a": 7.103, "c": 3.873}, "vCPU_hours": 0.33, "longest_run": "Our DFT code, RPBE single point (18 atoms, 162 k-points, spin-polarised, light settings): 28 s on 16 vCPUs (Intel Xeon)"}], "GGAs with dispersion forces": [{"method": "BEEF-vdW", "program": "VASP 6.6.1", "values": {"volume": 18.39, "a": 6.965, "c": 3.94}}, {"method": "optB86b-vdW", "program": "VASP 6.6.1", "values": {"volume": 17.94, "a": 6.912, "c": 3.903}}, {"method": "PBE+D3", "program": "our DFT code", "values": {"volume": 17.64, "a": 6.944, "c": 3.801}, "vCPU_hours": 0.33, "longest_run": "Our DFT code, PBE+D3 single point (18 atoms, 180 k-points, spin-polarised, light settings): 30 s on 16 vCPUs (Intel Xeon)"}, {"method": "rev-vdW-DF2", "program": "VASP 6.6.1", "values": {"volume": 17.97, "a": 6.923, "c": 3.897}}, {"method": "revPBE+D3", "program": "our DFT code", "values": {"volume": 17.38, "a": 6.828, "c": 3.875}, "vCPU_hours": 0.27, "longest_run": "Our DFT code, revPBE+D3 relaxation (9 atoms, 270 k-points, 15 steps): 34 s on 4 vCPUs (AMD EPYC)"}, {"method": "rVV10", "program": "VASP 6.6.1", "values": {"volume": 18.43, "a": 6.977, "c": 3.936}}, {"method": "vdW-DF-cx", "program": "VASP 6.6.1", "values": {"volume": 17.74, "a": 6.889, "c": 3.884}}, {"method": "vdW-DF2", "program": "VASP 6.6.1", "values": {"volume": 19.17, "a": 7.087, "c": 3.966}}, {"method": "vdW-DF3-opt2", "program": "VASP 6.6.1", "values": {"volume": 17.89, "a": 6.909, "c": 3.894}}], "meta-GGAs": [{"method": "LAK", "program": "VASP 6.6.1", "values": {"volume": 18.66, "a": 6.991, "c": 3.968}}, {"method": "MS2", "program": "VASP 6.6.1", "values": {"volume": 17.9, "a": 6.918, "c": 3.887}}, {"method": "revTPSS", "program": "VASP 6.6.1", "values": {"volume": 17.75, "a": 6.887, "c": 3.888}}, {"method": "r²SCAN", "program": "our DFT code", "values": {"volume": 18.05, "a": 7.017, "c": 3.811}, "vCPU_hours": 0.22, "longest_run": "Our DFT code, r²SCAN relaxation (9 atoms, 270 k-points, 5 steps): 37 s on 4 vCPUs (Intel Xeon Platinum 8175M)"}, {"method": "r²SCAN", "program": "VASP 6.6.1", "values": {"volume": 18.02, "a": 6.926, "c": 3.905}}, {"method": "r²SCAN", "program": "ABINIT 10.8.3", "values": {"volume": 18.06, "a": 6.931, "c": 3.906}}, {"method": "r²SCAN+D3", "program": "our DFT code", "values": {"volume": 17.75, "a": 6.975, "c": 3.793}, "vCPU_hours": 0.18, "longest_run": "Our DFT code, r²SCAN+D3 relaxation (9 atoms, 270 k-points, 5 steps): 18 s on 4 vCPUs (AMD EPYC)"}, {"method": "r²SCAN+D4", "program": "our DFT code", "values": {"volume": 17.9, "a": 6.997, "c": 3.8}, "vCPU_hours": 0.31, "longest_run": "Our DFT code, r²SCAN+D4 single point with band energies (9 atoms, 396 k-points, bands at 144 k-points): 36 s on 16 vCPUs (Intel Xeon)"}, {"method": "r²SCAN+rVV10", "program": "our DFT code", "values": {"volume": 17.9, "a": 6.994, "c": 3.802}, "vCPU_hours": 0.38, "longest_run": "Our DFT code, r²SCAN+rVV10 relaxation (9 atoms, 270 k-points, 5 steps): 27 s on 16 vCPUs (Intel Xeon)"}], "hybrid functionals": [{"method": "B3LYP", "program": "our DFT code", "values": {"volume": 18.59, "a": 7.048, "c": 3.89}, "vCPU_hours": 3.7, "longest_run": "Our DFT code, B3LYP single point (9 atoms, 112 k-points, spin-polarised): 5.2 min on 16 vCPUs (Intel Xeon)"}, {"method": "HSE06", "program": "our DFT code", "values": {"volume": 18.11, "a": 6.982, "c": 3.861}, "vCPU_hours": 4.2, "longest_run": "Our DFT code, HSE06 relaxation (9 atoms, 112 k-points, 5 steps): 9.2 min on 16 vCPUs (Intel Xeon)"}, {"method": "HSE06+D3", "program": "our DFT code", "values": {"volume": 17.22, "a": 6.855, "c": 3.809}, "vCPU_hours": 3.7, "longest_run": "Our DFT code, HSE06+D3 relaxation (9 atoms, 112 k-points, 6 steps): 7.4 min on 16 vCPUs (Intel Xeon)"}, {"method": "HSEsol", "program": "our DFT code", "values": {"volume": 17.64, "a": 6.92, "c": 3.829}, "vCPU_hours": 2.8, "longest_run": "Our DFT code, HSEsol relaxation (9 atoms, 112 k-points, 5 steps): 6.0 min on 16 vCPUs (Intel Xeon)"}, {"method": "PBE0", "program": "our DFT code", "values": {"volume": 18.1, "a": 6.979, "c": 3.862}, "vCPU_hours": 3.7, "longest_run": "Our DFT code, PBE0 single point (9 atoms, 112 k-points, spin-polarised): 4.2 min on 16 vCPUs (Intel Xeon)"}, {"method": "r²SCAN0", "program": "our DFT code", "values": {"volume": 17.98, "a": 6.967, "c": 3.849}, "vCPU_hours": 3.9, "longest_run": "Our DFT code, r²SCAN0 single point (9 atoms, 112 k-points, spin-polarised): 5.9 min on 16 vCPUs (Intel Xeon)"}, {"method": "r²SCANh", "program": "our DFT code", "values": {"volume": 18.02, "a": 6.96, "c": 3.866}, "vCPU_hours": 11, "longest_run": "Our DFT code, r²SCANh relaxation (9 atoms, 112 k-points, spin-polarised, 8 steps): 16 min on 16 vCPUs (Intel Xeon)"}]}, "without_a_value": [{"methods": ["AM05 in VASP"], "why": "Our set-up doesn't run it."}, {"methods": ["optB88-vdW in VASP"], "why": "Our set-up doesn't run it."}, {"methods": ["PBE+U in our DFT code"], "why": "Our set-up doesn't run it: PBE+U's Hubbard U and elements' energies were fitted to oxides, and don't hold in an alloy."}, {"methods": ["SCAN in VASP"], "why": "Our set-up doesn't run it."}, {"methods": ["r²SCAN-L in VASP"], "why": "Our set-up doesn't run it."}, {"methods": ["OFR2 in VASP"], "why": "Our set-up doesn't run it."}]}